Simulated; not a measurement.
{"formula": "TlMgVBr6", "space_group": "C2", "property": "band gap", "method": {"name": "HSE06, without phonons or spin–orbit coupling, but for the values that name the coupling", "program": "dft", "known_error": "In our tests on 44 magnetic insulators of 3d metals, HSE06 missed the measured gap, mostly an edge of absorption, by 0.7 eV on average, and was usually too wide."}, "notes": ["The least direct gap is taken within one spin.", "HSE06 can hold up moments and open a false gap in a compound that is really a metal, as many with one d electron or a mixed valence are.", "That is with the moments along c, and is only an estimate, since a magnet's band edges may be other states in the two methods.", "Coordinates of k are in the reciprocal axes of the conventional cell.", "The remaining notes are on the crystal's structure and ground state.", "r²SCAN+U+rVV10 can choose the wrong magnetic order, or give one to a crystal that really has none.", "With a U, an order of the d orbitals can distort a crystal far more than it really does."], "caution": "The crystal's structure or ground state is in some doubt; see the notes after the results.", "structure": {"cell": {"a": 6.77, "b": 11.707, "c": 7.051, "beta": 90.64}, "sites": [["Tl", "2a", 0, 0, 0], ["Mg", "2b", 0, 0.3323, 0.5], ["V", "2b", 0, 0.6676, 0.5], ["Br", "4c", 0.1228, 0.5047, 0.7144], ["Br", "4c", 0.1789, 0.8092, 0.7126], ["Br", "4c", 0.1942, 0.1818, 0.7116]], "relaxed_in": "r²SCAN+U+rVV10 (U = 1 eV on V)", "starting_structure": "a calculated one from the Alexandria database"}, "values": {"band_gap_eV": 2.05, "gap_type": "indirect", "valence_top_at": "zone-boundary point k = (0, 0, 0.5)", "conduction_bottom_at": "zone-boundary point k = (0, 1, 0.5)", "least_direct_gap_eV": 2.18, "least_direct_gap_at": "zone-boundary point k = (0, 0, 0.5)", "band_gap_with_spin_orbit_eV": 2.01, "sizes_of_the_largest_moments_within_atomic_spheres_μB": {"V": 1.84}}, "ground_state": {"method": "r²SCAN+U+rVV10", "program": "dft", "energy_above_hull_meV_per_atom": 40, "band_gap_eV": 1.18, "band_gap_with_spin_orbit_eV": 1.14, "magnetic_order": "ferromagnetic", "kind_of_order_is_decided_in_this_method": false}, "notes_on_the_results": {"notes": ["Both edges belong to the majority spin.", "The gap with spin–orbit coupling is HSE06's, less the 0.04 eV that the coupling takes from the gap in r²SCAN+U+rVV10 on this structure.", "The remaining notes are on the crystal's structure and ground state.", "The crystal's relaxation began in space group P312 with 9 atoms in the primitive cell, and didn't keep that symmetry.", "The magnetic order is undecided, since the lowest states are too close to rank with confidence.", "The gap depends on the order: in r²SCAN+U+rVV10 and on the same k-points, another state, with opposed spins and no net moment, has a gap that is 0.08 eV wider."]}, "run_times": {"this_property": ["HSE06 single point with band energies (9 atoms, 3×3×3 k-mesh, bands at 5 k-points, spin-polarised): 73 s on 16 vCPUs (Intel Xeon)."]}}